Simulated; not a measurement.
{"formula": "Li3VF6", "space_group": "Pna2_1", "property": "Bader charges", "method": {"name": "r²SCAN+U (U = 1 eV on V), with Bader's analysis of the density", "program": "our DFT code", "known_error": "In our tests on over 100 crystals, our DFT code's and VASP's mean charges of an element differed by 0.01 e in the median, and by about 0.3 e at most, in perchlorates, where our DFT code's match a calculation with all the electrons."}, "notes": ["A Bader charge is not an oxidation state: in a salt it's usually smaller, and in an alloy it also counts how the atoms share the space.", "Our own script averages the atoms' charges, and gives any maximum of the density on a bond between two like atoms of a non-metal or metalloid to those atoms.", "The remaining notes are on the crystal's structure and ground state.", "In our tests on five chlorides and bromides, the gap in r²SCAN with a U was up to 1.5 eV too narrow. We have tested no fluoride, whose gap may be several eV too narrow.", "r²SCAN+U can choose the wrong magnetic order, or give one to a crystal that really has none."], "caution": "The crystal's structure or ground state is in some doubt; see the notes after the results.", "values": {"mean_charges_e": {"Li": 0.92, "V": 2.12, "F": -0.81}, "mean_basin_volumes_Å3": {"Li": 2.9, "V": 7.7, "F": 14.0}}, "structure": {"cell": {"a": 9.477, "b": 8.46, "c": 5.01}, "sites": [["Li", "4a", 0.1014, 0.0559, 0], ["Li", "4a", 0.1246, 0.6351, 0.4931], ["Li", "4a", 0.1496, 0.4473, 0.9959], ["V", "4a", 0.1288, 0.2593, 0.498], ["F", "4a", 0.0097, 0.4191, 0.6779], ["F", "4a", 0.0202, 0.0918, 0.6519], ["F", "4a", 0.0221, 0.2555, 0.1669], ["F", "4a", 0.2311, 0.4389, 0.3495], ["F", "4a", 0.241, 0.2639, 0.82], ["F", "4a", 0.2505, 0.1072, 0.3135]], "relaxed_in": "r²SCAN+U (U = 1 eV on V)", "starting_structure": "a calculated one from the Materials Cloud three-dimensional crystals database, as copied in the data set Massive Atomic Diversity"}, "ground_state": {"method": "r²SCAN+U", "program": "our DFT code", "energy_above_hull_meV_per_atom": 0, "magnetic_order": "ferromagnetic", "kind_of_order_is_decided_in_this_method": false}, "notes_on_the_results": {"notes": ["The remaining notes are on the crystal's structure and ground state.", "The magnetic order is undecided, since the lowest states are too close to rank with confidence.", "The gap depends on the order: in r²SCAN+U and on the same k-points, another state, with opposed spins and no net moment, has a gap that is 0.06 eV wider."]}, "run_times": {"this_property": ["Our DFT code, r²SCAN+U single point with Bader charges (40 atoms, 108 k-points, spin-polarised): 87 s on 16 vCPUs (AMD EPYC)."]}}